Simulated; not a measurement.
{"formula": "Cs3Nb2AsSe11", "space_group": "Cc", "property": "relaxed structure and ground state", "method": {"name": "r²SCAN+D3", "program": "dft", "in_general": "The crystal is relaxed with density functional theory in a plane-wave PAW code, using r²SCAN+D3, with spin. That is r²SCAN, a meta-GGA functional, with the D3(BJ) correction for dispersion forces. DFT starts from a learned potential's guess (PET-MAD or PET-OMat) where that lies near the starting structure, and from the starting structure too where the guess goes far. A few collinear magnetic orders are tried wherever a moment survives, and the relaxation keeps the starting symmetry unless such an order lowers it. All this is at 0 K, for perfectly ordered crystals, without zero-point energy, spin–orbit coupling or a Hubbard U. D3 adds an attraction between pairs of atoms, whose strength goes by their elements and their numbers of neighbours. It is used with Becke–Johnson damping and without its three-body term. D4 has one, but its pair terms differ too, since they depend on charges and have other fitted numbers. In the binding between layers, chains or molecules, that difference outweighed the triples in about half of 38 crystals that we compared. For some elements the pairs' strength can change abruptly with the number of neighbours, which put steps of up to 75 meV per atom in the energies of their measured crystals as we scaled the cells. Such steps turned up with Cr, Mn, Fe, Co, Ni, Ge, Mo, Tc, Ru, Pd, In, Sn, W, Re, Tl and Pb, though seldom with some of them."}, "structure": {"cell": {"a": 15.297, "b": 13.802, "c": 10.233, "beta": 98.37}, "sites": [["Cs", "4a", 0, 0.0682, 0], ["Cs", "4a", 0.1063, 0.4216, 0.7595], ["Cs", "4a", 0.2503, 0.0763, 0.6697], ["Nb", "4a", 0.1964, 0.2326, 0.2743], ["Nb", "4a", 0.3786, 0.2998, 0.0877], ["As", "4a", 0.4627, 0.1656, 0.8285], ["Se", "4a", 0.0265, 0.1658, 0.6711], ["Se", "4a", 0.0876, 0.3095, 0.0857], ["Se", "4a", 0.1129, 0.338, 0.4318], ["Se", "4a", 0.1309, 0.0873, 0.3298], ["Se", "4a", 0.2024, 0.2123, 0.02], ["Se", "4a", 0.2934, 0.46, 0.0284], ["Se", "4a", 0.3003, 0.4054, 0.2469], ["Se", "4a", 0.3221, 0.2591, 0.4731], ["Se", "4a", 0.3635, 0.1725, 0.292], ["Se", "4a", 0.3909, 0.1121, 0.0138], ["Se", "4a", 0.3958, 0.3212, 0.8356]], "relaxed_in": "r²SCAN+D3", "starting_structure": "a measured one from the Crystallography Open Database", "before_relaxation": {"space_group": "Cc", "cell": {"a": 15.254, "b": 13.748, "c": 10.187, "beta": 98.37}, "sites": [["Cs", "4a", 0, 0.0683, 0], ["Cs", "4a", 0.1088, 0.4239, 0.7581], ["Cs", "4a", 0.2521, 0.0761, 0.6726], ["Nb", "4a", 0.1986, 0.2302, 0.2736], ["Nb", "4a", 0.3805, 0.2973, 0.0875], ["As", "4a", 0.4662, 0.1649, 0.8272], ["Se", "4a", 0.0277, 0.1669, 0.6697], ["Se", "4a", 0.0895, 0.3078, 0.084], ["Se", "4a", 0.1156, 0.336, 0.4323], ["Se", "4a", 0.1316, 0.0873, 0.3293], ["Se", "4a", 0.2045, 0.2109, 0.0186], ["Se", "4a", 0.2949, 0.4583, 0.0279], ["Se", "4a", 0.3017, 0.4036, 0.2461], ["Se", "4a", 0.3247, 0.2558, 0.4738], ["Se", "4a", 0.3655, 0.17, 0.2918], ["Se", "4a", 0.3957, 0.1104, 0.0126], ["Se", "4a", 0.3973, 0.3198, 0.8341]]}}, "values": {"volume_Å3_per_atom": 31.43, "density_g_per_cm3": 4.75, "formation_energy_eV_per_atom": -0.891, "band_gap_eV": 1.44, "least_direct_gap_eV": 1.54, "magnetic_order": "none"}, "measured": ["Measured at an unlisted temperature: a = 15.254 Å, b = 13.748 Å, c = 10.187 Å and β = 98.37° (Do and Kanatzidis, Journal of Alloys and Compounds 381, 41, 2004; COD 1536475). The relaxed volume is 1.1% larger. In the measured cell, the relaxed fractional coordinates put every atom within 0.05 Å of its measured place."], "notes_on_the_results": {"notes": ["Relaxed Cs₃Nb₂AsSe₁₁: space group Cc, 34 atoms in the primitive cell, 31.43 Å³ per atom, 4.75 g/cm³", "Neighbours: Cs1 has 11 Se at 3.55 to 4.27 Å [1 more Se at 4.52 Å]. Cs2 has 10 Se at 3.56 to 4.11 Å and 1 As at 4.14 Å [1 more Se at 4.29 Å]. Cs3 has 10 Se at 3.46 to 4.29 Å and 1 As at 3.63 Å [2 more Se at 4.65 to 4.68 Å]. Nb1 has 7 Se at 2.35 to 2.90 Å [distorted NbSe₇ pentagonal bipyramid]. Nb2 has 7 Se at 2.35 to 2.94 Å [distorted NbSe₇ pentagonal bipyramid]. As has 3 Se (1 at 2.38, 1 at 2.39 and 1 at 2.44 Å) and 2 Cs at 3.63 and 4.14 Å. Se1 and Se4 have 1 Nb at 2.35 Å and 4 Cs at 3.46 to 3.80 Å. Se2 has 1 Se at 2.38 Å, 1 Nb at 2.59 Å (Se–Se–Nb 64°) and 3 Cs (1 at 3.65, 1 at 3.73 and 1 at 4.11 Å). Se3 has 1 As at 2.39 Å, 1 Nb at 2.64 Å (As–Se–Nb 104°) and 2 Cs at 3.56 and 3.75 Å. Se5 has 1 Se at 2.38 Å, 2 Nb at 2.63 and 2.94 Å and 4 Cs at 3.66 to 4.29 Å. Se6 and Se8 have 1 Se at 2.35 to 2.37 Å, 1 Nb at 2.59 to 2.61 Å (Se–Se–Nb 63 to 65°) and 2 Cs at 3.50 to 3.71 Å. Se7 and Se9 have 1 Se at 2.35 to 2.37 Å, 2 Nb at 2.60 to 2.90 Å and 2 Cs at 3.72 to 3.99 Å. Se10 and Se11 have 1 As at 2.38 to 2.44 Å, 1 Nb at 2.65 to 2.71 Å (As–Se–Nb 89 to 92°) and 3 Cs at 3.86 to 4.27 Å. The shortest Nb–Nb distance is 3.72 Å.", "Formation energy: −0.891 eV per atom, from bcc Cs (space group Im-3m), bcc Nb (space group Im-3m), grey As (space group R-3m) and trigonal Se (space group P3_121).", "Magnetism: no moments survive from a start with parallel spins.", "Band gap (r²SCAN+D3): 1.44 eV, indirect, from Γ to a point near k = (0.84, 0, −0.54). The least direct gap is 1.54 eV, at a point near k = (0.78, 0, −0.53). Here k is in the reciprocal axes of the conventional cell."]}, "run_times": {"this_calculation": ["The learned potential PET-MAD, first guess at the structure, which DFT may not use (34 atoms): 17 s on 4 vCPUs (AMD EPYC).", "r²SCAN+D3 single point, 2 runs (34 atoms): 41 s (12 k-points, spin-polarised) and 1.7 min (48 k-points) on 16 vCPUs (Intel Xeon).", "r²SCAN+D3 relaxation (34 atoms, 12 k-points, 9 steps): 34 s on 16 vCPUs (AMD EPYC).", "r²SCAN+D3 single point with band energies, 4 runs (34 atoms, 12 k-points): from 26 s (bands at 7 k-points) to 2.2 min (bands at 60 k-points) on 16 vCPUs (AMD EPYC), summing to 4.2 min.", "s-dftd3, D3 dispersion energies at several volumes (34 atoms): 2 s on 4 vCPUs (AMD EPYC).", "Together these used 1.9 vCPU-hours."]}}